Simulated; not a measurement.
{"formula": "MnCuAu5", "space_group": "P4/mmm", "property": "Bader charges", "method": {"name": "r²SCAN, with Bader's analysis of the density", "program": "our DFT code", "known_error": "In our tests on over 100 crystals, our DFT code's and VASP's mean charges of an element differed by 0.01 e in the median, and by about 0.3 e at most, in perchlorates, where our DFT code's match a calculation with all the electrons."}, "notes": ["A Bader charge is not an oxidation state: in a salt it's usually smaller, and in an alloy it also counts how the atoms share the space.", "Our own script averages the atoms' charges, and gives any maximum of the density on a bond between two like atoms of a non-metal or metalloid to those atoms.", "Electrons between the atoms, as in an electride, count as an atom's unless the density has a maximum there.", "The values leave out spin–orbit coupling.", "The remaining notes are on the crystal's structure and ground state.", "r²SCAN can give a metal moments that are too large, or that the real one lacks, and can choose the wrong order."], "structure": {"cell": {"a": 4.11, "c": 7.094}, "sites": [["Mn", "1a", 0, 0, 0], ["Cu", "1d", 0.5, 0.5, 0.5], ["Au", "1c", 0.5, 0.5, 0], ["Au", "4i", 0, 0.5, 0.2812]], "relaxed_in": "r²SCAN", "starting_structure": "a calculated one from the Alexandria database"}, "values": {"mean_charges_e": {"Mn": 1.11, "Cu": 0.36, "Au": -0.29}, "mean_basin_volumes_Å3": {"Mn": 11.0, "Cu": 10.7, "Au": 19.6}}, "ground_state": {"method": "r²SCAN", "program": "our DFT code", "energy_above_hull_meV_per_atom": 45, "magnetic_order": "antiferromagnetic"}, "run_times": {"this_property": ["Our DFT code, r²SCAN single point with Bader charges (14 atoms, 432 k-points, spin-polarised): 49 s on 16 vCPUs (AMD EPYC)."]}}